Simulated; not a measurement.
{"film": "amorphous In–Ga–Zn oxide (In:Ga:Zn = 2:1:3)", "defect": "one added H", "series": "Added H atoms in amorphous In–Ga–Zn oxide (In:Ga:Zn = 2:1:3), from site to site", "method": "Plane-wave PAW DFT in our DFT code, at the one k-point (¼, ¼, ¼) and at the film's own fixed lattice. r²SCAN found the structures, with the middle of a smooth cutoff at 330 eV in the searches and then at 540 eV. HSE06, DD-PBE0 and HISS are single points at those structures, at 510 eV. DD-PBE0 has 1/ε∞ = 0.26 of exact exchange, by the film's calculated ε∞, and HISS is a double range-separated hybrid. An even number of electrons was relaxed without spin, and then tested for a lower magnetic state in r²SCAN, but in the hybrids only at saddles with a narrow gap. \"HSE06, relaxed\" is no single point, but has each structure converged again in HSE06. At each charge DFT relaxed starting structures about the site, and for a full shell that stayed there a learned potential proposed more. The lowest form at the site was taken, which needn't be the lowest in the cell. Where hops were searched, it then settled, step by step, into any lower minimum that it reaches with its electrons kept, either over less than 0.2 eV or, if that minimum is no hop away, by a way no higher than its lowest hop. Values are for the settled form unless they say otherwise. H was searched throughout one sphere, of radius 3.5 Å about an O, so its forms lie at different places. At +1 it's a hydroxyl. At −1 it was searched as H⁻ on metal, and separately as a hydroxyl beside two electrons that metals trap within 4.2 Å of the H, and a level takes the lower of those in each method unless it says otherwise. That second search mostly began by drawing two metals together as the O between them made way. It had no learned potential, hops or settling, so how fast its form arises is unknown, and charge 0 wasn't started from it. A hop moves an O or H by over 1.5 Å to another site, or changes what an H is bonded to. It keeps any trapped electrons at every minimum and saddle on its way, and in r²SCAN has a barrier back of at least 0.15 eV. Its barrier is r²SCAN's highest saddle over the start, with no zero-point energy or correction for images. Where it has several, those within 0.1 eV of that one were tested too, and some lower ones, as where its prefactor is large. Its rate adds the waiting time over any of them that lengthens the wait by a quarter or more in some method. An untested one may still be the slowest. A rate is along that one way, and counts no time in any minimum but the start. A hop's end may fall further. A single hop may be undone, so these aren't the activation energies of diffusion. Climbing-image nudged elastic bands (NEBs) ran towards the likeliest neighbouring minima. A saddle was sought at each hump, and any that converged was relaxed down both sides, until saddles, or NEBs with no hump, joined the two ends, or a few rounds had run. The lowest hops found are given, with each sort of end in turn. Rates are from harmonic transition-state theory with quantum modes and no thermal expansion, times Skodje and Truhlar's tunnelling factor for a parabolic barrier. A prefactor is one saddle's rate divided by exp(−barrier/kT), so it includes the zero-point energy, which the barrier leaves out. Every method's rate has r²SCAN's prefactor, in which any other mode within 15 cm⁻¹ of zero counts as 15. The modes are the whole cell's, at the lower cutoff. Structures and charges are r²SCAN's. In, Ga and Zn count as bonded to O within 2.65, 2.35 and 2.5 Å, and to H within 2.45, 2.2 and 2.25. A bond to O is broken or made if it passes that by 0.15 Å on both sides. Coordinates are in Å from the O, the vacant site, the H or the middle of two H.", "film's_making": "The film is modelled by 7 cubic, periodic and stoichiometric cells of 162 atoms, with no surface and no hydrogen of their own. A learned potential cooled each from a melt, at 10 K/ps from 1,900 to 700 K, at no pressure. 3 more of this film's cells were dropped for beginning to crystallise. r²SCAN relaxed the cells to zero pressure, though a cube keeps a shear stress of about 1 GPa, and aged them: it put a vacancy (neutral, and +2) or a proton at each O, or a hydride beside each metal atom, relaxed, undid that and relaxed again, and kept any form that was over 0.04 eV lower with no O–O or metal–metal bond. A wider search can still find lower ones. A sputtered or ALD film isn't made so, and its structure may differ.", "known_errors": "At 34 sites r²SCAN's search was repeated with twice the effort and another seed. Of their 50 lowest barriers, 37 stayed within 0.05 eV. The rest moved by a median of 24%, and three several-fold, mostly as the defect began in another form. At the full cutoff and with opposite finite differences, 12 hops' r²SCAN prefactors moved by 0.08 of a decade (root mean square; 20%), but the harmonic approximation itself wasn't tested. Converged again in cells eight times as large, in r²SCAN at the lower cutoff, 61 barriers moved by 0.10 eV (root mean square; 12% of their mean), and most where the defect rearranges the film widely. Nine more had saddles whose filled level lay over r²SCAN's conduction edge or within 0.3 eV of it, and at least four of those ionised. Even with their electrons kept at the defect, the nine fell by 25% on average (17% in HSE06 at those structures), and two by over 75%. At the same structures, 31 r²SCAN barriers differed in VASP by 0.05 eV (root mean square; 6%). Against the RPA at the same structures, 36 barriers of defects with H were on average 12% lower in r²SCAN, and 7 to 8% in HSE06 and DD-PBE0, while HISS's scattered by 12%. For 24 of bare vacancies, the root mean square difference was 5% in HSE06 and DD-PBE0, 10% in r²SCAN and 14% in HISS. ", "lab_check": "We found no measurement of single hops in a film, or of H⁻'s, so only H⁺'s long-range diffusion was tested. For H⁺ in crystalline In₂O₃, HSE06's diffusivity at 450 °C was 6 times the measured one, within our bar of 30 times, but its activation energy was 44% (0.21 eV) too high, which misses our bar of 25%. In amorphous InGaZnO₄, HSE06's diffusivity (a geometric mean of eight cells) was off from four measured ones by a factor of 12 (from the logarithms' root mean square), within the bar of 30, being about 12 times too low at 100 °C and 19 times too high at 400. Its activation energy was 54% (0.44 eV) over the slope through those four, which misses the bar of 25%, and the other methods' were 46 to 68% over. The search was widened after the first comparison, in which HSE06 had a factor of 14 and 61%. The four are from one study, by way of a later paper's figure, of films rich in H whose ratio we took to be 1:1:1, and don't lie on one line: deuterium's slope up to 200 °C is 0.89 eV, and H's from 300 °C is 1.29. In crystalline ZnO, where we set no bar as measured slopes disagree, HSE06's diffusivity at 300 °C was about 85 times two measured ones, which traps may lower. Models of films' anneals and transistors' drift that were built on like calculations have missed their tests against measurements.", "cell": {"atoms": "In24 Ga12 Zn36 O90", "side_Å": 12.56, "film's_density_g/cm³": 6.06}, "site": "cell 1, site 143, an O that was chosen at random, apart from its cell's others", "charges": [{"charge": "+1", "start": {"hydrogen_is": "a hydroxyl", "hydrogen": [{"nearest_O_Å": 1.022, "next_O_Å": 1.47, "between_those_O_Å": 2.48, "nearest_O's_metals": "Zn at 1.98 Å (4 O), Zn at 2.00 Å (4 O), Zn at 2.09 Å (4 O)", "Bader_charge_e": 0.63}]}, "search": "18 relaxations at neighbouring places, 33 NEBs and 48 saddles", "hops": [{"hop": "the proton moves to another O", "saddles_on_the_way": 3, "at_the_highest": "H turns on its O", "H_moves_Å": [1.69], "film's_change": {"furthest_move": "O by 1.29 Å", "move_over_0.5_Å": "2 O and 6 Zn", "bonds_broken": "1 Ga–O and 4 Zn–O", "bonds_made": "2 In–O and 4 Zn–O"}, "saddle": {"its_unstable_mode_moves_most": "H", "hydrogen": [{"nearest_O_Å": 0.966, "next_O_Å": 2.07, "between_those_O_Å": 2.73, "nearest_O's_metals": "Ga at 1.90 Å (5 O), Zn at 2.03 Å (4 O)", "Bader_charge_e": 0.55}], "atoms_within_3.5_Å_of_the_moving_H_xyz": "H 0.00 0.00 0.00; O 0.72 -0.35 0.54; O -1.66 -1.12 -0.55; Zn 0.63 -2.13 -0.42; Zn -2.16 0.17 0.78; Ga 0.76 0.48 2.24; O 0.78 1.72 -1.64; Zn -0.83 2.33 -0.88; O -1.26 0.59 2.42; Zn 0.55 -0.08 -2.76; O 0.77 -1.91 -2.35; O -2.33 2.12 0.21; Zn -2.03 -0.56 -2.39; O 2.70 0.48 2.07; O 0.76 2.32 2.50", "imaginary_wavenumber_cm⁻¹": 244}, "end": {"hydrogen_is": "a hydroxyl", "hydrogen": [{"nearest_O_Å": 0.99, "next_O_Å": 1.72, "between_those_O_Å": 2.7, "nearest_O's_metals": "Ga at 1.89 Å (5 O), Zn at 2.04 Å (5 O)", "Bader_charge_e": 0.62}]}, "end_over_the_start_eV": {"r²SCAN": 0.37, "HSE06": 0.5, "DD-PBE0": 0.51, "HISS": 0.62, "HSE06, relaxed": 0.5}, "barrier_eV": {"r²SCAN": 0.64, "HSE06": 0.76, "DD-PBE0": 0.76, "HISS": 0.87, "HSE06, relaxed": 0.76}, "barrier's_range_across_methods": {"eV": 0.23, "percent_of_their_mean": 30}, "zero-point_change_eV": -0.03, "other_saddles_that_slow_it": [{"over_r²SCAN's_highest_eV": {"r²SCAN": -0.07, "HSE06": -0.07, "DD-PBE0": -0.07, "HISS": -0.09}, "imaginary_wavenumber_cm⁻¹": 82, "zero-point_change_eV": -0.02, "prefactor_THz": {"100 °C": 9.0, "250 °C": 8.9, "400 °C": 9.0}}], "rates": {"100 °C": {"prefactor_THz": 33.0, "log10_of_the_rate_per_second": {"r²SCAN": 4.7, "HSE06": 3.2, "DD-PBE0": 3.1, "HISS": 1.7, "HSE06, relaxed": 3.1}, "range_in_decades": 3.0, "H's_rate_over_D's": 1.0}, "250 °C": {"prefactor_THz": 37.0, "log10_of_the_rate_per_second": {"r²SCAN": 7.1, "HSE06": 6.0, "DD-PBE0": 6.0, "HISS": 5.0, "HSE06, relaxed": 6.0}, "range_in_decades": 2.1, "H's_rate_over_D's": 1.0}, "400 °C": {"prefactor_THz": 42.0, "log10_of_the_rate_per_second": {"r²SCAN": 8.4, "HSE06": 7.6, "DD-PBE0": 7.5, "HISS": 6.8, "HSE06, relaxed": 7.6}, "range_in_decades": 1.6, "H's_rate_over_D's": 1.0}}, "notes": ["Its rates, and H's over D's (in r²SCAN), count the other saddle given too, while the barrier and the prefactor beside them are those of r²SCAN's highest alone. A height over it is from single points at both saddles, as the search left them, with spin tested only at a narrow gap. Relaxed HSE06 takes HSE06's."]}, {"hop": "the proton moves to another O", "saddles_on_the_way": 5, "at_the_highest": "H turns on its O", "H_moves_Å": [2.83], "film's_change": {"furthest_move": "O by 1.39 Å", "move_over_0.5_Å": "1 O and 3 Zn", "bonds_broken": "1 In–O and 4 Zn–O", "bonds_made": "1 In–O and 3 Zn–O"}, "saddle": {"its_unstable_mode_moves_most": "H", "hydrogen": [{"nearest_O_Å": 0.963, "next_O_Å": 2.36, "between_those_O_Å": 2.83, "nearest_O's_metals": "Zn at 1.96 Å (4 O), Zn at 1.96 Å (4 O)", "Bader_charge_e": 0.52}], "atoms_within_3.5_Å_of_the_moving_H_xyz": "H 0.00 0.00 0.00; O 0.50 0.69 -0.44; Zn 0.22 1.85 1.11; In -0.43 -2.07 -0.85; O -1.58 0.99 1.45; O -2.19 -0.97 -0.40; O -0.11 -2.08 1.35; Zn 0.10 0.89 -2.35; O 2.38 0.46 1.32; Zn 1.50 -1.07 2.12; In -2.62 1.16 -0.50; O 1.75 -2.23 -0.69; O 0.03 -1.04 -2.73; Zn 2.93 -0.51 -0.23; In -1.50 -1.01 2.59; O -1.34 2.14 -1.91", "imaginary_wavenumber_cm⁻¹": 383}, "end": {"hydrogen_is": "a hydroxyl", "hydrogen": [{"nearest_O_Å": 1.015, "next_O_Å": 1.54, "between_those_O_Å": 2.5, "nearest_O's_metals": "In at 2.12 Å (6 O), In at 2.21 Å (6 O), In at 2.30 Å (6 O)", "Bader_charge_e": 0.62}]}, "end_over_the_start_eV": {"r²SCAN": 0.68, "HSE06": 0.83, "DD-PBE0": 0.84, "HISS": 0.96, "HSE06, relaxed": 0.84}, "barrier_eV": {"r²SCAN": 0.91, "HSE06": 0.98, "DD-PBE0": 0.98, "HISS": 1.02, "HSE06, relaxed": 0.98}, "barrier's_range_across_methods": {"eV": 0.11, "percent_of_their_mean": 11}, "zero-point_change_eV": -0.02, "other_saddles_that_slow_it": [{"over_r²SCAN's_highest_eV": {"r²SCAN": 0.0, "HSE06": 0.07, "DD-PBE0": 0.08, "HISS": 0.21}, "imaginary_wavenumber_cm⁻¹": 69, "zero-point_change_eV": -0.04, "prefactor_THz": {"100 °C": 62.0, "250 °C": 64.0, "400 °C": 68.0}}, {"over_r²SCAN's_highest_eV": {"r²SCAN": -0.08, "HSE06": -0.08, "DD-PBE0": -0.07, "HISS": 0.01}, "imaginary_wavenumber_cm⁻¹": 157, "zero-point_change_eV": -0.05, "prefactor_THz": {"100 °C": 140.0, "250 °C": 150.0, "400 °C": 170.0}}], "rates": {"100 °C": {"prefactor_THz": 50.0, "log10_of_the_rate_per_second": {"r²SCAN": 1.2, "HSE06": -0.5, "DD-PBE0": -0.6, "HISS": -2.7, "HSE06, relaxed": -0.5}, "range_in_decades": 3.9, "H's_rate_over_D's": 1.0}, "250 °C": {"prefactor_THz": 61.0, "log10_of_the_rate_per_second": {"r²SCAN": 4.8, "HSE06": 3.6, "DD-PBE0": 3.5, "HISS": 2.0, "HSE06, relaxed": 3.6}, "range_in_decades": 2.7, "H's_rate_over_D's": 1.0}, "400 °C": {"prefactor_THz": 71.0, "log10_of_the_rate_per_second": {"r²SCAN": 6.7, "HSE06": 5.8, "DD-PBE0": 5.8, "HISS": 4.7, "HSE06, relaxed": 5.8}, "range_in_decades": 2.1, "H's_rate_over_D's": 1.0}}, "notes": ["Its rates, and H's over D's (in r²SCAN), count the other saddles given too, while the barrier and the prefactor beside them are those of r²SCAN's highest alone. A height over it is from single points at both saddles, as the search left them, with spin tested only at a narrow gap. Relaxed HSE06 takes HSE06's."]}, {"hop": "the proton moves to another O", "saddles_on_the_way": 7, "H_moves_Å": [2.22], "film's_change": {"furthest_move": "O by 0.66 Å", "move_over_0.5_Å": "3 O and 1 Zn", "bonds_broken": "1 In–O, 1 Ga–O and 2 Zn–O", "bonds_made": "1 In–O and 2 Zn–O"}, "saddle": {"its_unstable_mode_moves_most": "H", "hydrogen": [{"nearest_O_Å": 1.118, "next_O_Å": 1.36, "between_those_O_Å": 2.46, "nearest_O's_metals": "Zn at 1.91 Å (3 O), In at 2.25 Å (6 O), In at 2.41 Å (6 O)", "Bader_charge_e": 0.61}], "atoms_within_3.5_Å_of_the_moving_H_xyz": "H 0.00 0.00 0.00; O 0.53 0.98 -0.14; O -0.94 -0.97 0.15; Zn -1.07 1.78 0.53; Zn 0.24 -1.30 -2.20; Zn -1.87 -0.71 1.86; O -1.05 0.02 -2.52; Zn 0.45 -2.64 0.57; Zn -2.16 -1.32 -1.29; In -0.03 1.92 -2.29; O -0.08 -1.87 2.34; In 2.51 1.93 0.30; O 0.82 -2.83 -1.33; O -2.63 1.41 1.47; O -1.80 2.67 -1.13; O 3.43 -0.02 -0.01", "imaginary_wavenumber_cm⁻¹": 454}, "end": {"hydrogen_is": "a hydroxyl", "hydrogen": [{"nearest_O_Å": 0.969, "next_O_Å": 2.17, "between_those_O_Å": 2.69, "nearest_O's_metals": "Zn at 2.04 Å (4 O), In at 2.16 Å (5 O)", "Bader_charge_e": 0.56}]}, "end_over_the_start_eV": {"r²SCAN": 0.71, "HSE06": 0.79, "DD-PBE0": 0.79, "HISS": 0.84}, "barrier_eV": {"r²SCAN": 1.06, "HSE06": 1.23, "DD-PBE0": 1.25, "HISS": 1.43, "HSE06, relaxed": 1.23}, "barrier's_range_across_methods": {"eV": 0.37, "percent_of_their_mean": 30}, "zero-point_change_eV": -0.14, "other_saddles_that_slow_it": [{"over_r²SCAN's_highest_eV": {"r²SCAN": -0.15, "HSE06": -0.25, "DD-PBE0": -0.27, "HISS": -0.42}, "imaginary_wavenumber_cm⁻¹": 383, "zero-point_change_eV": -0.02, "prefactor_THz": {"100 °C": 50.0, "250 °C": 61.0, "400 °C": 71.0}}], "rates": {"100 °C": {"prefactor_THz": 1600.0, "log10_of_the_rate_per_second": {"r²SCAN": 0.8, "HSE06": -1.5, "DD-PBE0": -1.6, "HISS": -4.2, "HSE06, relaxed": -1.5}, "range_in_decades": 4.9, "H's_rate_over_D's": 2.1}, "250 °C": {"prefactor_THz": 670.0, "log10_of_the_rate_per_second": {"r²SCAN": 4.5, "HSE06": 2.9, "DD-PBE0": 2.8, "HISS": 1.0, "HSE06, relaxed": 2.9}, "range_in_decades": 3.5, "H's_rate_over_D's": 1.7}, "400 °C": {"prefactor_THz": 440.0, "log10_of_the_rate_per_second": {"r²SCAN": 6.6, "HSE06": 5.4, "DD-PBE0": 5.3, "HISS": 3.9, "HSE06, relaxed": 5.4}, "range_in_decades": 2.6, "H's_rate_over_D's": 1.5}}, "notes": ["At the end, relaxing in HSE06 led to another structure, with a move of 0.6 Å, so that has no value.", "Its rates, and H's over D's (in r²SCAN), count the other saddle given too, while the barrier and the prefactor beside them are those of r²SCAN's highest alone. A height over it is from single points at both saddles, as the search left them, with spin tested only at a narrow gap. Relaxed HSE06 takes HSE06's."]}]}, {"charge": "−1", "start": {"hydrogen_is": "H on metal", "hydrogen": [{"nearest_O_Å": 2.339, "its_metals": "Zn at 1.59 Å (3 O), Zn at 1.65 Å (4 O)", "Bader_charge_e": -0.41}]}, "search": "22 relaxations at neighbouring places, 15 NEBs and 19 saddles", "ionising": "It can give electrons to the conduction band, as it becomes a hydroxyl. In r²SCAN the lowest such way found has its top 0.76 eV over the start. That is only an upper bound, and has no rate, since the band lies well over its true edge at this k-point. That way is lower than any hop that was found at this charge, so in r²SCAN it would probably ionise first.", "hops": [{"hop": "from H on metal to a hydroxyl", "saddles_on_the_way": 1, "H_moves_Å": [1.43], "film's_change": {"furthest_move": "Zn by 0.34 Å"}, "saddle": {"its_unstable_mode_moves_most": "H", "hydrogen": [{"nearest_O_Å": 1.297, "next_O_Å": 2.74, "between_those_O_Å": 2.92, "nearest_O's_metals": "Ga at 1.95 Å (5 O), In at 2.05 Å (5 O), In at 2.22 Å (6 O)", "Bader_charge_e": 0.09}], "atoms_within_3.5_Å_of_the_moving_H_xyz": "H 0.00 0.00 0.00; O 1.28 0.11 0.21; Zn -1.19 1.04 0.81; Zn -1.46 -0.90 -0.77; In 1.82 -1.04 -1.40; Ga 1.80 1.94 0.61; O 0.01 -1.57 2.24; O -0.02 -2.04 -1.88; O 0.15 2.48 1.35; In 1.94 -0.83 2.12; O 1.20 2.79 -1.01; O -2.13 2.44 -0.23; O 1.01 0.17 -3.14; O -2.32 0.56 2.29", "imaginary_wavenumber_cm⁻¹": 1207}, "end": {"hydrogen_is": "a hydroxyl", "hydrogen": [{"nearest_O_Å": 1.016, "next_O_Å": 2.66, "between_those_O_Å": 2.93, "nearest_O's_metals": "Ga at 2.02 Å (5 O), In at 2.08 Å (5 O), In at 2.28 Å (5 O)", "Bader_charge_e": 0.45}], "trapped_electrons": {"of_the_highest_filled_level": "Zn with 3 O has 17% (and gains 0.44 e), Zn with 3 O has 13% (and gains 0.40 e)", "closest_of_those_metals": "Zn–Zn at 2.50 Å, against 3.40 in the perfect film"}}, "end_over_the_start_eV": {"r²SCAN": 0.59, "HSE06": 0.61, "DD-PBE0": 0.65, "HISS": 0.87, "HSE06, relaxed": 0.6}, "barrier_eV": {"r²SCAN": 0.77, "HSE06": 0.82, "DD-PBE0": 0.84, "HISS": 1.01, "HSE06, relaxed": 0.82}, "barrier's_range_across_methods": {"eV": 0.24, "percent_of_their_mean": 28}, "zero-point_change_eV": -0.09, "rates": {"100 °C": {"prefactor_THz": 130.0, "log10_of_the_rate_per_second": {"HSE06": 3.0, "DD-PBE0": 2.7, "HISS": 0.4, "HSE06, relaxed": 3.0}, "range_in_decades": 2.6, "H's_rate_over_D's": 3.0}, "250 °C": {"prefactor_THz": 52.0, "log10_of_the_rate_per_second": {"HSE06": 5.8, "DD-PBE0": 5.6, "HISS": 4.0, "HSE06, relaxed": 5.8}, "range_in_decades": 1.9, "H's_rate_over_D's": 2.2}, "400 °C": {"prefactor_THz": 35.0, "log10_of_the_rate_per_second": {"HSE06": 7.4, "DD-PBE0": 7.2, "HISS": 6.0, "HSE06, relaxed": 7.4}, "range_in_decades": 1.5, "H's_rate_over_D's": 1.8}}, "notes": ["At the saddle, in r²SCAN, the highest filled level lies over the conduction edge or within 0.3 eV of it, so in a larger cell the band may take its electrons.", "At the end, in r²SCAN and HSE06, the highest filled level lies over the conduction edge or within 0.3 eV of it, so in a larger cell the band may take its electrons."]}, {"hop": "H moves among the metals", "saddles_on_the_way": 1, "H_moves_Å": [2.18], "film's_change": {"furthest_move": "O by 1.14 Å", "move_over_0.5_Å": "2 O", "bonds_broken": "2 In–O and 1 Zn–O", "bonds_made": "1 In–O"}, "saddle": {"its_unstable_mode_moves_most": "H", "hydrogen": [{"nearest_O_Å": 2.435, "its_metals": "In at 2.11 Å (5 O)", "Bader_charge_e": -0.46}], "atoms_within_3.5_Å_of_the_moving_H_xyz": "H 0.00 0.00 0.00; In 1.27 1.24 -1.14; Zn -0.31 0.04 2.39; Zn -1.00 -2.15 0.44; O -1.45 1.36 1.41; O 1.61 -0.98 -1.61; In -2.24 0.97 -0.57; O 1.58 -0.66 1.87; O -1.99 -1.24 -1.10; O -0.70 1.96 -1.76; Zn 0.11 2.63 1.31; O 1.91 2.13 0.69; In -0.06 -1.98 -2.34; O 0.55 -3.04 -0.23; In 2.39 -1.97 0.41; Ga 2.41 1.10 2.26; O 0.76 1.64 2.99", "imaginary_wavenumber_cm⁻¹": 361}, "end": {"hydrogen_is": "H on metal", "hydrogen": [{"nearest_O_Å": 2.438, "its_metals": "In at 1.75 Å (4 O)", "Bader_charge_e": -0.38}]}, "end_over_the_start_eV": {"r²SCAN": 0.8, "HSE06": 0.85, "DD-PBE0": 0.86, "HISS": 1.03, "HSE06, relaxed": 0.86}, "barrier_eV": {"r²SCAN": 1.17, "HSE06": 1.24, "DD-PBE0": 1.26, "HISS": 1.53, "HSE06, relaxed": 1.23}, "barrier's_range_across_methods": {"eV": 0.36, "percent_of_their_mean": 28}, "zero-point_change_eV": -0.15, "rates": {"100 °C": {"prefactor_THz": 5600.0, "log10_of_the_rate_per_second": {"r²SCAN": 0.0, "HSE06": -1.0, "DD-PBE0": -1.2, "HISS": -4.9, "HSE06, relaxed": -0.9}, "range_in_decades": 4.9, "H's_rate_over_D's": 2.4}, "250 °C": {"prefactor_THz": 2300.0, "log10_of_the_rate_per_second": {"r²SCAN": 4.1, "HSE06": 3.4, "DD-PBE0": 3.2, "HISS": 0.6, "HSE06, relaxed": 3.5}, "range_in_decades": 3.5, "H's_rate_over_D's": 1.8}, "400 °C": {"prefactor_THz": 1500.0, "log10_of_the_rate_per_second": {"r²SCAN": 6.4, "HSE06": 5.9, "DD-PBE0": 5.8, "HISS": 3.7, "HSE06, relaxed": 6.0}, "range_in_decades": 2.7, "H's_rate_over_D's": 1.6}}, "notes": ["Its prefactor is unusually large, as the modes are much softer at the saddle. The harmonic rate may be too high."]}]}], "note_on_the_runs": "A run of rough relaxations has up to four, with the time of all and the steps of the longest.", "run_times": ["rough r²SCAN relaxations of a search, in our DFT code, 11 runs (163 atoms): 131 to 389 s each on 8 vCPUs (AMD EPYC).", "rough r²SCAN bands, with their saddles and descents, in our DFT code, 48 runs (163 atoms): 80 to 2,721 s each on 8 vCPUs (AMD EPYC, Intel Xeon).", "r²SCAN saddle search and single point, in our DFT code, 6 runs (163 atoms): 156 to 661 s each on 8 vCPUs (AMD EPYC, Intel Xeon).", "single points in HSE06, DD-PBE0, HISS, with the search for lower states, in our DFT code, 10 runs (163 atoms): 586 to 2,037 s each on 16 vCPUs (AMD EPYC, Intel Xeon).", "HSE06 saddle search and single point, in our DFT code, 5 runs (163 atoms): 531 to 1,133 s each on 16 vCPUs (AMD EPYC, Intel Xeon).", "r²SCAN relaxation and single point, in our DFT code, 5 runs (163 atoms): 139 to 493 s each on 8 vCPUs (AMD EPYC, Intel Xeon).", "HSE06 relaxation and single point, in our DFT code, 5 runs (163 atoms): 342 to 1,114 s each on 16 vCPUs (AMD EPYC, Intel Xeon).", "the whole cell's rough r²SCAN force constants, by finite differences, in our DFT code, 7 runs (163 atoms): 10,040 to 16,960 s each on 4 vCPUs (AMD EPYC, Intel Xeon).", "the whole cell's rough r²SCAN force constants, by finite differences, in our DFT code, 7 runs (163 atoms): 163 to 260 s each on one H100.", "single points in r²SCAN, HSE06, DD-PBE0, HISS, with the search for lower states, in our DFT code, 10 runs (163 atoms): 40 to 52 s each on one H100."]}